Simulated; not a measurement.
{"formula": "KLi2BO3", "space_group": "Pnma", "property": "effective masses", "method": {"name": "r²SCAN without spin–orbit coupling or phonons, as the bare bands' conductivity masses, averaged over each edge's carriers at 300 K", "program": "The DFT code and BoltzTraP2 26.3.1", "known_error": "We have no test on bands as narrow as its holes', whose masses depend strongly on the functional, and whose real carriers often hop as small polarons, while in our tests the electrons' masses of 12 semiconductors were 8% off HSE06's."}, "notes": ["A carrier's mass is the harmonic mean over directions.", "The distance to the next band is the least at one k-point, among the states within 0.1 eV of the edge.", "Values are capped at 50 mₑ. A heavier mass is only rough, and the interpolation's noise can make it far too light.", "Coordinates of k are in the reciprocal axes of the conventional cell.", "The remaining notes are on the crystal's structure and ground state.", "The gap in r²SCAN is typically 20 to 30% too narrow, by our tests."], "values": {"electron_mass_mₑ": 0.59, "electron_masses_by_direction_mₑ": {"along a": 0.52, "along b": 0.6, "along c": 0.65}, "electron_density_of_states_mass_mₑ": 0.58, "effective_density_of_conduction_states_at_300_K_per_cm3": 1.1e+19, "conduction_bottom_at": "Γ", "distance_to_the_next_conduction_band_eV": 1.82, "hole_mass_mₑ": 9.1, "hole_masses_by_direction_mₑ": {"along b": 3.4, "along a": "over 50", "along c": "over 50"}, "hole_density_of_states_mass_mₑ": 15, "effective_density_of_valence_states_at_300_K_per_cm3": 1.5e+21, "valence_top_at": "near k = (0.34, 0, 0)", "distance_to_the_next_valence_band_eV": 0.0}, "structure": {"cell": {"a": 7.924, "b": 6.382, "c": 6.433}, "sites": [["K", "4c", 0.0061, 0.25, 0.1042], ["Li", "8d", 0.1402, 0.0398, 0.5344], ["B", "4c", 0.3454, 0.25, 0.8292], ["O", "4c", 0.4621, 0.25, 0.9924], ["O", "8d", 0.2111, 0.5597, 0.2571]], "relaxed_in": "r²SCAN", "starting_structure": "a measured one from the Crystallography Open Database"}, "ground_state": {"method": "r²SCAN", "program": "dft", "energy_above_hull_meV_per_atom": 0, "magnetic_order": "none"}, "notes_on_the_results": {"notes": ["The valence band comes within 0.02 eV of its top at Γ too.", "Holes, whose edge lies at a point near k = (0.34, 0, 0): 3.40 mₑ along b, 51 along a and 64 along c, with a harmonic mean of 9.11. Their band comes within 0.02 eV of that edge at Γ, where the gap counts as direct. Their density-of-states mass, with all bands and valleys, is 15.1 mₑ. At the edge's own wavevector, the next band lies 0.02 eV lower. Among the states within 0.1 eV of the edge, that vertical distance falls to zero."]}, "run_times": {"this_property": ["r²SCAN single point with band energies, 5 runs (28 atoms, 36 k-points): from 10 s (bands at 39 k-points) to 28 s (bands at 320 k-points) on 16 vCPUs (AMD EPYC), summing to 81 s.", "r²SCAN single point with band energies (28 atoms, 36 k-points, bands at 1 k-point): 13 s on 4 vCPUs (AMD EPYC).", "BoltzTraP2, band interpolation and Boltzmann transport (28 atoms, 6 bands, 308 irreducible k-points): 5 s on 4 vCPUs (AMD EPYC).", "Together these used 23 vCPU-minutes."]}}